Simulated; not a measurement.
{"formula": "Ba2Zn3Al5", "space_group": "P-4m2", "property": "plasma frequency and Fermi velocity", "method": {"name": "r²SCAN", "program": "The DFT code and BoltzTraP2 26.3.1", "known_error": "In our tests on 28 metals, its plasma frequencies missed the measured ones by 13% in the median and were mostly too high, most of all in the magnets Fe and FeSn, at 1.7 and 2.6 times the measured."}, "notes": ["BoltzTraP2 interpolated the bands from 1507 irreducible k-points. The sums over the Fermi surface are at 300 K, without spin–orbit coupling. The plasma frequency is Drude's, unscreened. All electrons are taken to have one mean free path λ, which isn't calculated. Correlations that make electrons heavier are left out."], "values": {"plasma_frequency_eV": 4.44, "rms_fermi_velocity_1e5_m_per_s": 6.5, "resistivity_times_mean_free_path_1e-16_ohm_m2": 17.1, "lowest_plasma_frequency_eV": 3.66, "highest_plasma_frequency_eV": 4.78, "resistivity_times_mean_free_path_along_best_axis_1e-16_ohm_m2": 14.5, "resistivity_times_mean_free_path_along_worst_axis_1e-16_ohm_m2": 26.9}, "structure": {"cell": {"a": 4.5, "c": 11.233}, "sites": [["Ba", "2g", 0, 0.5, 0.2467], ["Zn", "1a", 0, 0, 0], ["Zn", "2g", 0, 0.5, 0.8768], ["Al", "1b", 0.5, 0.5, 0], ["Al", "1c", 0.5, 0.5, 0.5], ["Al", "1d", 0, 0, 0.5], ["Al", "2g", 0, 0.5, 0.6368]], "relaxed_in": "r²SCAN", "starting_structure": "a calculated one from the Alexandria database"}, "ground_state": {"method": "r²SCAN", "program": "dft", "energy_above_hull_meV_per_atom": 30, "magnetic_order": "none"}, "notes_on_the_results": {"notes": ["The plasma frequency is 4.78 eV in the ab plane and 3.66 along c, with a root mean square of 4.44. On their own k-mesh, these sums have 0.41 states per eV and atom at the Fermi level.", "The resistivity times λ is 14.5 × 10⁻¹⁶ Ω m² in the ab plane and 26.9 along c, with a harmonic mean of 17.1.", "The remaining notes are on the crystal's structure and ground state.", "Another structure of this formula, one from Alexandria in space group Ibam, lies 16 meV per atom below the crystal."]}, "run_times": {"this_property": ["r²SCAN single point with band energies (10 atoms, 196 k-points, bands at 42 k-points): 15 s on 4 vCPUs (AMD EPYC).", "r²SCAN single point with band energies, 8 runs (10 atoms, 196 k-points): from 8 s (bands at 105 k-points) to 33 s (bands at 1,507 k-points) on 16 vCPUs (AMD EPYC), summing to 2.1 min.", "BoltzTraP2, band interpolation and Boltzmann transport, 5 runs (10 atoms, 5 bands): from 4 s (42 irreducible k-points) to 22 s (1,507 irreducible k-points) on 4 vCPUs (AMD EPYC), summing to 44 s.", "Together these used 37 vCPU-minutes."]}}